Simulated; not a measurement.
{"formula": "Se2Cl2", "space_group": "P2_1/c", "property": "spin–orbit splittings at the band edges", "method": {"name": "r²SCAN with spin–orbit coupling", "program": "dft", "known_error": "In our tests on 11 semiconductors with no atom heavier than tellurium, r²SCAN's split-off energies were typically 5% under the measured ones (in Carrier and Wei, arXiv:cond-mat/0403409), while its gaps are usually too narrow, and its spin splittings have had only one test against measurement (Sakano et al., arXiv:1205.3005)."}, "notes": ["The bands, and so the gap, were made self-consistent with spin–orbit coupling, with no atom moved.", "The crystal has an inversion, which with time reversal keeps every level twofold, so no band's spins are split.", "Coordinates of k are in the reciprocal axes of the conventional cell.", "The remaining notes are on the crystal's structure and ground state.", "In a crystal of molecules, the gap in r²SCAN+rVV10 was typically 35 to 45% narrower than by G₀W₀ in our tests."], "values": {"r²SCAN_gap_without_the_coupling_eV": 2.24, "r²SCAN_gap_with_the_coupling_eV": 2.23, "valence_top_at": "near k = (0.38, 0, −0.46)", "conduction_bottom_at": "zone-boundary point k = (0, 0.5, 0.5)", "valence_spin_splitting_meV": 0, "valence_spin_splitting_coefficient_α_eV_Å": 0, "conduction_spin_splitting_meV": 0, "conduction_spin_splitting_coefficient_α_eV_Å": 0}, "structure": {"cell": {"a": 7.07, "b": 13.672, "c": 4.781, "beta": 95.64}, "sites": [["Se", "4e", 0.0996, 0.1418, 0.4204], ["Se", "4e", 0.2963, 0.0477, 0.6937], ["Cl", "4e", 0.169, 0.6461, 0.8629], ["Cl", "4e", 0.4474, 0.1498, 0.0121]], "relaxed_in": "r²SCAN+rVV10", "starting_structure": "a measured one from the Crystallography Open Database"}, "ground_state": {"method": "r²SCAN+rVV10", "program": "dft", "energy_above_hull_meV_per_atom": 41, "magnetic_order": "none"}, "notes_on_the_results": {"notes": ["Without the coupling, neither edge is a threefold level that lies clear of the other bands, so no split-off energy is given."]}, "run_times": {"this_property": ["r²SCAN single point (16 atoms, 20 k-points): 11 s on 4 vCPUs (AMD EPYC).", "r²SCAN single point (16 atoms, 96 k-points): 12 s on 16 vCPUs (AMD EPYC).", "r²SCAN single point with band energies, 2 runs (16 atoms, 20 k-points): 8 s (bands at 36 k-points) and 17 s (bands at 103 k-points) on 16 vCPUs (AMD EPYC).", "r²SCAN single point with band energies (16 atoms, 20 k-points, bands at 14 k-points): 24 s on 4 vCPUs (AMD EPYC).", "r²SCAN+SOC single point with band energies (16 atoms, 20 k-points, with a search for the band edges over many further k-points): 43 s on 16 vCPUs (AMD EPYC).", "Together these used 24 vCPU-minutes."]}}